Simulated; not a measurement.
{"material": "amorphous SiO₂/largely crystalline HfO₂ with an oxide layer of 50% Ba and 50% Sc", "family": "dipole layers between amorphous silica and largely crystalline hafnia", "design": {"dopant": "Sc", "codopant": "Ba", "share": 50}, "added_cations_1e14_per_cm2": {"Ba": 3.63, "Sc": 3.63}, "method": "Learned potentials made this structure. NEP89 quenched the two films, and PET-MAD relaxed them, and then, with every mass set to 25 u, melted the middle of the stack at 5000 K, held it at 3200 K for 4.5 ps, cooled it to 1400 K in 9 ps and then to 100 K, and relaxed it. r²SCAN at 500 eV (PAW, Γ point, dipole correction) then relaxed it for up to 12 steps, towards 0.12 eV/Å. Atoms tagged 0 stayed where the potentials put them, and those tagged 2 moved as one body. The undoped stacks' and crystalline oxides' values were calculated beforehand in the DFT code, with the same PAW files. A threshold shift is the vacuum step of a blank, which is the same stack with a layer of HfO₂, less this stack's.", "check_against_measurements": "This method missed its check: for six elements, differences between mean shifts were 0.32 V off, where 0.25 was allowed and predicting no change gives 0.44. That supports a large change's direction, and not its size. The other quantities are unchecked. No measured shift was compared for Ba. Measured with Sc alone, in other stacks: −0.05 V for a whole film of its oxide, with fixed charge taken out (Adachi et al., ECS Transactions 11(4), 157, 2007).", "limits": "There is no silicon channel, gate metal or fixed charge, and the layer was put at the interface by hand. The potentials have no explicit long-range electrostatics. PET-MAD's energies favour large dipoles more than r²SCAN's do, so it probably exaggerates differences between layers. The slab's free faces can set its gap. The melt's height is fixed by an assumed volume for each oxide, which the added thickness mostly repeats.", "note": "This is one small glass. Its step scatters from glass to glass by 0.6 to 1.2 V, depending on the layer, so only the mean of many is a prediction. A state's shares are as the DFT code divides it among the atoms, and another division would give other shares.", "zero_of_the_shifts": "The blank only adds HfO₂ to HfO₂, which should shift nothing, yet its vacuum step lies 0.26 ± 0.05 V from that of the stack with no layer, for an unknown cause. So the zero of these shifts is unsure by about that much, and those from the blank were mostly more negative than the measured ones.", "threshold_shift_of_all_cells_V": {"mean": -0.88, "standard_error": 0.081, "cells": 128, "mean_from_the_stack_with_no_layer": -0.615}, "r2SCAN": {"vacuum_step_hafnia_less_silica_eV": -1.836, "slab_gap_eV": 3.63, "highest_filled_state_shares": {"O": 0.94, "Si": 0.03, "Hf": 0.0, "Sc": 0.0, "Ba": 0.03}, "lowest_empty_state_shares": {"O": 0.4, "Si": 0.0, "Hf": 0.6, "Sc": 0.0, "Ba": 0.0}, "threshold_shift_V": 0.497, "largest_force_left_eV_per_angstrom": 0.076, "dopants": {"Ba": {"effective_coordination_number": 4.23, "oxygen_bond_angstrom": 2.646, "share_of_its_oxygens_on_Si": 0.5, "share_of_its_oxygens_on_Hf": 0.5}, "Sc": {"effective_coordination_number": 4.03, "oxygen_bond_angstrom": 2.013, "share_of_its_oxygens_on_Si": 0.36, "share_of_its_oxygens_on_Hf": 0.57}}, "Si_O_Si_bridges": 44, "oxygens_on_one_Si": 9, "O_O_bonds": 0}, "structure_from_the_learned_potentials": {"cell_angstrom": [10.5, 10.5, 30.0], "elements": "O Si O O O O Si O O O Si O O O Si O O Si O Si O Si O O O Si O Si Si O Si Si O O O O Si O O O O O Si O O O O O Si Si Si Si O O O O O O O O Si O O Si Si Si O O Si O Si O Hf O O O Hf Hf Hf O O O Hf Hf O O O Hf Hf O O Hf O O O O Hf O O Hf Hf Hf O O O O O O Hf O Hf O O O O O Hf O Hf Hf O Hf O Hf O O O O O O Hf O Hf O O O O O Hf Hf O O O O Sc Sc O O O Ba O Ba Sc Sc O Ba O O Ba O O O", "tags": "101011110110010110111010100010111101110000100001001010100100000101101100222222211122122112121111122112221122211121212121212121212211221212111211111111111111111111", "positions_angstrom": [[9.504, 2.356, 20.865], [9.276, 6.598, 9.127], [2.62, 0.465, 11.504], [2.996, 5.014, 5.41], [7.143, 2.509, 11.192], [8.204, 8.258, 12.335], [0.041, 5.885, 14.044], [8.744, 0.043, 13.289], [1.563, 6.036, 7.141], [8.788, 6.547, 10.634], [2.007, 1.673, 12.474], [9.256, 2.443, 7.695], [2.486, 1.594, 9.135], [4.058, 10.395, 15.078], [8.118, 1.306, 7.584], [7.09, 10.359, 11.226], [3.775, 6.027, 12.078], [5.619, 5.34, 8.681], [3.194, 2.563, 13.057], [3.467, 0.647, 10.116], [1.693, 7.606, 11.679], [3.418, 9.474, 7.664], [1.508, 5.59, 13.362], [8.483, 7.932, 8.609], [5.593, 1.681, 13.766], [4.455, 5.193, 6.113], [5.246, 6.572, 5.751], [1.819, 4.564, 6.478], [5.528, 0.27, 14.62], [4.248, 5.209, 7.771], [4.597, 2.974, 13.804], [0.598, 3.773, 10.584], [10.419, 4.574, 14.992], [9.506, 3.836, 10.848], [0.328, 7.123, 9.074], [6.27, 6.791, 12.351], [7.513, 9.682, 12.662], [1.536, 5.04, 10.879], [0.644, 3.569, 8.982], [4.739, 2.2, 7.827], [10.146, 8.079, 6.7], [4.772, 8.794, 7.089], [7.961, 6.559, 12.098], [6.522, 4.073, 8.162], [7.016, 1.912, 6.55], [3.622, 9.763, 9.267], [6.17, 6.789, 8.209], [4.962, 1.207, 10.414], [5.922, 2.996, 7.071], [5.887, 7.631, 6.836], [6.604, 1.2, 10.455], [8.675, 8.676, 7.183], [1.027, 1.098, 13.634], [8.685, 10.321, 7.232], [1.084, 2.499, 11.443], [0.257, 4.085, 6.375], [2.465, 3.141, 6.999], [0.36, 7.232, 14.934], [2.119, 8.528, 7.517], [7.323, 1.287, 8.998], [10.026, 3.853, 7.828], [3.101, 0.407, 6.931], [5.366, 3.873, 5.811], [5.336, 5.493, 11.91], [0.922, 7.451, 7.58], [8.217, 3.549, 11.794], [5.234, 4.207, 12.961], [9.201, 5.213, 8.228], [2.172, 6.13, 11.939], [5.377, 5.235, 10.26], [3.167, 1.871, 7.679], [7.318, 8.254, 6.346], [9.766, 2.424, 23.06], [8.411, 9.428, 24.521], [3.16, 5.924, 24.53], [8.41, 5.923, 24.522], [9.779, 5.922, 23.053], [7.109, 4.171, 24.159], [9.778, 9.425, 23.052], [0.868, 6.051, 17.518], [4.227, 0.312, 18.761], [9.535, 9.476, 20.897], [1.864, 7.673, 24.16], [7.116, 7.674, 24.152], [1.29, 3.838, 19.891], [8.352, 0.688, 22.57], [5.961, 2.426, 24.588], [0.141, 2.411, 19.066], [8.206, 7.651, 20.423], [3.102, 4.166, 22.579], [3.962, 4.618, 18.644], [1.856, 0.676, 24.168], [7.01, 9.368, 20.709], [4.388, 9.448, 20.95], [1.876, 6.196, 20.356], [6.969, 0.323, 18.601], [5.65, 9.385, 19.217], [0.708, 2.424, 24.59], [5.631, 4.171, 22.775], [7.905, 4.118, 20.361], [3.142, 4.311, 20.421], [4.526, 5.924, 23.058], [0.383, 4.171, 22.777], [5.971, 5.929, 24.58], [1.504, 0.942, 19.306], [9.373, 4.128, 18.833], [3.115, 7.676, 22.576], [5.63, 0.678, 22.776], [4.514, 2.425, 23.067], [0.788, 9.204, 17.365], [3.15, 0.572, 20.394], [4.372, 5.924, 20.922], [5.972, 9.422, 24.582], [6.952, 2.358, 20.523], [5.641, 7.675, 22.764], [4.223, 3.318, 15.345], [7.109, 0.677, 24.159], [6.994, 6.022, 20.507], [4.526, 9.426, 23.06], [0.295, 9.598, 19.256], [3.152, 2.427, 24.548], [3.175, 7.669, 20.518], [8.353, 4.165, 22.571], [0.261, 5.652, 19.349], [0.719, 5.927, 24.584], [0.643, 2.913, 17.241], [3.16, 9.427, 24.532], [3.879, 2.436, 20.79], [0.382, 0.678, 22.777], [3.101, 0.688, 22.581], [5.572, 5.925, 18.859], [6.94, 7.789, 18.599], [1.858, 4.171, 24.166], [8.403, 2.426, 24.539], [4.338, 7.764, 18.916], [0.393, 7.674, 22.767], [9.478, 5.899, 20.925], [8.366, 7.676, 22.566], [8.056, 0.728, 20.433], [10.202, 7.574, 16.738], [9.836, 7.66, 19.04], [0.718, 9.421, 24.583], [5.541, 6.235, 16.867], [8.698, 6.089, 16.676], [9.559, 3.955, 16.564], [7.178, 7.27, 16.57], [1.898, 9.215, 20.369], [9.456, 0.654, 18.778], [7.422, 4.93, 11.88], [0.102, 9.214, 11.389], [8.949, 1.95, 16.033], [5.438, 2.429, 17.63], [9.544, 1.618, 14.1], [8.146, 0.263, 16.9], [8.746, 3.047, 13.207], [2.113, 0.73, 16.126], [6.459, 0.464, 15.955], [6.261, 9.624, 13.689], [3.007, 5.454, 15.949], [9.213, 6.145, 13.171], [6.738, 4.307, 18.703], [8.56, 8.839, 16.464]]}, "structure_after_r2SCAN": {"cell_angstrom": [10.5, 10.5, 30.0], "elements": "O Si O O O O Si O O O Si O O O Si O O Si O Si O Si O O O Si O Si Si O Si Si O O O O Si O O O O O Si O O O O O Si Si Si Si O O O O O O O O Si O O Si Si Si O O Si O Si O Hf O O O Hf Hf Hf O O O Hf Hf O O O Hf Hf O O Hf O O O O Hf O O Hf Hf Hf O O O O O O Hf O Hf O O O O O Hf O Hf Hf O Hf O Hf O O O O O O Hf O Hf O O O O O Hf Hf O O O O Sc Sc O O O Ba O Ba Sc Sc O Ba O O Ba O O O", "tags": "101011110110010110111010100010111101110000100001001010100100000101101100222222211122122112121111122112221122211121212121212121212211221212111211111111111111111111", "positions_angstrom": [[9.587, 2.36, 20.803], [9.276, 6.598, 9.127], [2.624, 0.45, 11.495], [2.996, 5.014, 5.41], [7.169, 2.479, 11.197], [8.222, 8.251, 12.334], [0.056, 5.884, 14.002], [8.781, 0.064, 13.208], [1.563, 6.036, 7.141], [8.816, 6.565, 10.638], [2.016, 1.664, 12.448], [9.256, 2.443, 7.695], [2.486, 1.594, 9.135], [4.135, 10.357, 15.108], [8.118, 1.306, 7.584], [7.07, 10.329, 11.2], [3.802, 5.979, 12.102], [5.619, 5.34, 8.681], [3.21, 2.567, 13.0], [3.471, 0.646, 10.109], [1.754, 7.598, 11.631], [3.418, 9.474, 7.664], [1.52, 5.601, 13.322], [8.483, 7.932, 8.609], [5.589, 1.649, 13.72], [4.455, 5.193, 6.113], [5.246, 6.572, 5.751], [1.819, 4.564, 6.478], [5.582, 0.258, 14.609], [4.248, 5.209, 7.771], [4.606, 2.948, 13.771], [0.608, 3.772, 10.579], [10.466, 4.571, 14.94], [9.519, 3.848, 10.856], [0.328, 7.123, 9.074], [6.288, 6.772, 12.377], [7.539, 9.683, 12.632], [1.567, 5.026, 10.859], [0.644, 3.569, 8.982], [4.739, 2.2, 7.827], [10.146, 8.079, 6.7], [4.772, 8.794, 7.089], [7.967, 6.556, 12.089], [6.522, 4.073, 8.162], [7.016, 1.912, 6.55], [3.622, 9.763, 9.267], [6.17, 6.789, 8.209], [4.962, 1.216, 10.412], [5.922, 2.996, 7.071], [5.887, 7.631, 6.836], [6.6, 1.19, 10.45], [8.675, 8.676, 7.183], [1.056, 1.101, 13.626], [8.685, 10.321, 7.232], [1.072, 2.488, 11.437], [0.257, 4.085, 6.375], [2.465, 3.141, 6.999], [0.366, 7.247, 14.868], [2.119, 8.528, 7.517], [7.323, 1.287, 8.998], [10.026, 3.853, 7.828], [3.101, 0.407, 6.931], [5.366, 3.873, 5.811], [5.369, 5.467, 11.908], [0.922, 7.451, 7.58], [8.218, 3.55, 11.782], [5.276, 4.185, 12.969], [9.201, 5.213, 8.228], [2.209, 6.118, 11.908], [5.374, 5.233, 10.256], [3.167, 1.871, 7.679], [7.318, 8.254, 6.346], [9.848, 2.422, 22.993], [8.493, 9.426, 24.453], [3.242, 5.922, 24.463], [8.492, 5.921, 24.455], [9.86, 5.921, 22.986], [7.191, 4.169, 24.092], [9.86, 9.423, 22.984], [0.941, 6.059, 17.444], [4.3, 0.295, 18.694], [9.623, 9.481, 20.833], [1.946, 7.671, 24.093], [7.197, 7.672, 24.084], [1.371, 3.84, 19.824], [8.434, 0.686, 22.503], [6.043, 2.424, 24.521], [0.225, 2.414, 19.003], [8.286, 7.644, 20.347], [3.184, 4.164, 22.512], [4.047, 4.607, 18.581], [1.938, 0.674, 24.1], [7.091, 9.363, 20.656], [4.481, 9.444, 20.887], [1.977, 6.192, 20.264], [7.041, 0.337, 18.557], [5.738, 9.378, 19.157], [0.79, 2.422, 24.522], [5.713, 4.17, 22.708], [7.997, 4.111, 20.296], [3.218, 4.309, 20.348], [4.608, 5.922, 22.99], [0.464, 4.169, 22.71], [6.052, 5.927, 24.513], [1.575, 0.943, 19.273], [9.454, 4.13, 18.759], [3.197, 7.674, 22.509], [5.712, 0.676, 22.708], [4.596, 2.423, 23.0], [0.844, 9.223, 17.298], [3.235, 0.563, 20.318], [4.463, 5.92, 20.858], [6.054, 9.42, 24.514], [7.044, 2.358, 20.496], [5.723, 7.674, 22.696], [4.216, 3.283, 15.31], [7.191, 0.675, 24.092], [7.083, 6.014, 20.451], [4.608, 9.424, 22.992], [0.379, 9.608, 19.192], [3.234, 2.425, 24.481], [3.264, 7.664, 20.45], [8.435, 4.163, 22.504], [0.352, 5.652, 19.279], [0.801, 5.926, 24.517], [0.744, 2.912, 17.192], [3.242, 9.425, 24.464], [3.948, 2.432, 20.724], [0.464, 0.676, 22.709], [3.183, 0.686, 22.514], [5.658, 5.906, 18.802], [7.026, 7.775, 18.55], [1.939, 4.169, 24.099], [8.484, 2.424, 24.472], [4.426, 7.76, 18.856], [0.475, 7.673, 22.7], [9.571, 5.9, 20.858], [8.448, 7.674, 22.499], [8.138, 0.725, 20.367], [10.266, 7.584, 16.689], [9.915, 7.662, 18.978], [0.8, 9.419, 24.516], [5.62, 6.234, 16.812], [8.766, 6.09, 16.65], [9.638, 3.954, 16.526], [7.258, 7.267, 16.504], [1.992, 9.205, 20.279], [9.534, 0.656, 18.706], [7.413, 4.93, 11.817], [0.102, 9.153, 11.341], [9.044, 1.948, 15.99], [5.46, 2.438, 17.551], [9.568, 1.638, 14.042], [8.227, 0.275, 16.861], [8.724, 3.083, 13.216], [2.152, 0.741, 16.063], [6.542, 0.512, 15.91], [6.32, 9.612, 13.694], [3.11, 5.526, 15.812], [9.206, 6.12, 13.161], [6.82, 4.286, 18.644], [8.609, 8.839, 16.43]]}, "run_times": ["melt and quench of 2 cells with the learned potential PET-MAD, 64 runs (162 atoms): 1,989 to 7,762 s each on 4 vCPUs (AMD EPYC, Intel Xeon).", "r²SCAN relaxation, 128 runs (162 atoms): 109 to 644 s each on 16 vCPUs (AMD EPYC, Intel Xeon).", "HSE06 single point, 4 runs (162 atoms): 524 to 730 s each on 16 vCPUs (AMD EPYC)."]}